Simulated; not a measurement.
{"material": "amorphous Tm₀.₉La₀.₁O₁.₅ on Ga₂AsSb", "family": "amorphous insulators on silicon, germanium and other cubic channels", "design": {"channel": "Ga2AsSb", "host": "Tm", "guest": "La", "share": 0.1, "nitrogen": 0}, "what": "one periodic stack of amorphous Tm₀.₉La₀.₁O₁.₅ and Ga₂AsSb(001), with two interfaces", "formula": "Ga48La5Tm49As20O93Sb20", "method": "A stack is periodic, with two abrupt interfaces on Ga₂AsSb(001), and has no native oxide, interlayer, hydrogen or fixed charge. Both of the channel's faces end in Ga. The insulator has just enough extra anions to take the electrons of the faces' cut bonds. The channel is an unstrained, ordered cell of eight atoms, and not a random alloy. The insulator was melted and quenched between the faces by the learned potential PET-MAD, with every mass set to 25 u, under restraints that keep the channel whole, its back bonds free of anions, the anions apart and the film unpolarised. Then r²SCAN relaxed it for up to about eight steps at one k-point, with the channel's inner planes held, and lined up the two sides by the potentials at their atoms. The insulator's edges are medians over 6 cells of the glass alone, which PET-MAD quenched and r²SCAN relaxed. They are from PBE0 with 1/ε∞ of exact exchange, in one snapshot of PET-MAD's zero-point and 300 K vibrations. The channel's edges are HSE06's at r²SCAN's lattice, with the valence edge raised as spin–orbit coupling raises r²SCAN's. The code is our DFT code, but for the channel's lattice and spin–orbit shift and the glass's ε∞, which are VASP's.", "check_against_measurements": {"summary": "This method failed its check, against internal photoemission from one group on 12 channels and photoemission from seven groups on silicon. Between channels, a change in the insulator's conduction edge over the channel's valence edge was 0.68 eV off (root mean square), where 0.5 was allowed and predicting no change gives 0.70. A change of insulator was 0.69 eV off for electrons, against 0.64, and 0.87 for holes, against 0.92. Without silica, both were about twice as far off as predicting no change. Against internal photoemission, the conduction edges of insulators other than silica lay 0.5 eV too low on silicon, on average, and 0.5 eV too high on germanium. Barriers for holes were 0.7 eV too high on average, and Al₂O₃'s and HfO₂'s on silicon 0.9 to 2.3 eV too high. Nine of the alloy channels weren't compared, SiGe among them. The channel's gap, which the barrier for electrons subtracts, is unchecked, as are the density, the permittivity and the bonds.", "properties": {}}, "known_limit": "Where our DFT code holds a lanthanide's 4f shell in the core, it uses pslibrary's PAW files with an added f projector. That projector was set by agreement with VASP, so a repeat in VASP isn't wholly independent.", "caveats": ["The potential feels no long-range field, and it sets where the ions near the interface end up, and so the interface's dipole. Melting eight pairs again in r²SCAN moved their mean barriers by up to 0.7 eV, and the standard errors leave that out.", "A stack has a gap if r²SCAN gives it over 0.3 eV at its one k-point. The others are averaged in, and the mean is unsound if they are the majority.", "The learned potential treated Tm as Lu. DFT has Tm with its 4f shell in the core, so the edges leave out any 4f levels.", "By our own rule, a cell is partly crystallised if its cations' strongest Bragg peak is over half a perfect crystal's. Glassy ones have 0.15 to 0.4 of it, and some lie between.", "The hybrid's gaps of these glasses can miss those of real films by about 2 eV either way. Silica's is 9.9 eV against a measured 8.9 (Afanas'ev and Stesmans, 2000)."], "this_stack": {"electron_barrier_ev": 2.069, "hole_barrier_ev": 3.15, "r2scan_gap_at_one_k_point_ev": 1.122}, "mean_of_all_stacks": {"electron_barrier_ev": 2.437, "hole_barrier_ev": 2.782, "percent_with_a_gap": 100.0}, "partly_crystallised": false, "strongest_bragg_peak_of_the_cations": 0.37, "mean_atom_of_the_channel_faces": {"bonds_to_insulator_anions": 2.0, "bonds_to_insulator_cations": 0.0, "bonds_along_the_face": 0.0, "share_with_under_four_bonds": 0.125}, "largest_force_left_ev_angstrom": 0.074, "quench_ps": 14.1, "structure_from_learned_potential": {"lattice_angstrom": [[11.814, 0.0, 0.0], [0.0, 11.814, 0.0], [0.0, 0.0, 31.468]], "sites_fractional": [["Ga", 0.9882, 0.9856, 0.4704], ["Ga", 0.2622, 0.3194, 0.4714], ["Ga", 0.0114, 0.5324, 0.4603], ["Ga", 0.2289, 0.7268, 0.465], ["Ga", 0.5351, 0.041, 0.4772], ["Ga", 0.7349, 0.2402, 0.4724], ["Ga", 0.5063, 0.4128, 0.4874], ["Ga", 0.7738, 0.7871, 0.4712], ["As", 0.1247, 0.392, 0.42], ["Sb", 0.3733, 0.1427, 0.4298], ["As", 0.1281, 0.8791, 0.4248], ["Sb", 0.3913, 0.6162, 0.4249], ["As", 0.622, 0.3653, 0.4239], ["Sb", 0.8796, 0.1314, 0.424], ["As", 0.625, 0.8892, 0.429], ["Sb", 0.8653, 0.643, 0.4166], ["Ga", 0.013, 0.2537, 0.3756], ["Ga", 0.2464, 0.0074, 0.3785], ["Ga", 0.0163, 0.758, 0.3741], ["Ga", 0.2499, 0.51, 0.3749], ["Ga", 0.5053, 0.2473, 0.3757], ["Ga", 0.7429, 0.005, 0.3771], ["Ga", 0.5073, 0.7533, 0.3777], ["Ga", 0.7356, 0.499, 0.3758], ["As", 0.125, 0.125, 0.3285], ["Sb", 0.375, 0.375, 0.3285], ["As", 0.125, 0.625, 0.3285], ["Sb", 0.375, 0.875, 0.3285], ["As", 0.625, 0.125, 0.3285], ["Sb", 0.875, 0.375, 0.3285], ["As", 0.625, 0.625, 0.3285], ["Sb", 0.875, 0.875, 0.3285], ["Ga", 0.0087, 0.0, 0.2816], ["Ga", 0.2413, 0.25, 0.2816], ["Ga", 0.0087, 0.5, 0.2816], ["Ga", 0.2413, 0.75, 0.2816], ["Ga", 0.5087, 0.0, 0.2816], ["Ga", 0.7413, 0.25, 0.2816], ["Ga", 0.5087, 0.5, 0.2816], ["Ga", 0.7413, 0.75, 0.2816], ["As", 0.125, 0.375, 0.2346], ["Sb", 0.375, 0.125, 0.2346], ["As", 0.125, 0.875, 0.2346], ["Sb", 0.375, 0.625, 0.2346], ["As", 0.625, 0.375, 0.2346], ["Sb", 0.875, 0.125, 0.2346], ["As", 0.625, 0.875, 0.2346], ["Sb", 0.875, 0.625, 0.2346], ["Ga", 0.0087, 0.25, 0.1877], ["Ga", 0.2413, 0.0, 0.1877], ["Ga", 0.0087, 0.75, 0.1877], ["Ga", 0.2413, 0.5, 0.1877], ["Ga", 0.5087, 0.25, 0.1877], ["Ga", 0.7413, 0.0, 0.1877], ["Ga", 0.5087, 0.75, 0.1877], ["Ga", 0.7413, 0.5, 0.1877], ["As", 0.125, 0.125, 0.1408], ["Sb", 0.375, 0.375, 0.1408], ["As", 0.125, 0.625, 0.1408], ["Sb", 0.375, 0.875, 0.1408], ["As", 0.625, 0.125, 0.1408], ["Sb", 0.875, 0.375, 0.1408], ["As", 0.625, 0.625, 0.1408], ["Sb", 0.875, 0.875, 0.1408], ["Ga", 0.0115, 0.999, 0.0957], ["Ga", 0.2434, 0.2448, 0.0939], ["Ga", 0.01, 0.5025, 0.0918], ["Ga", 0.2415, 0.7447, 0.0922], ["Ga", 0.5111, 0.9978, 0.0947], ["Ga", 0.7422, 0.2455, 0.0949], ["Ga", 0.5073, 0.5038, 0.0905], ["Ga", 0.7474, 0.7389, 0.0927], ["As", 0.1245, 0.3665, 0.0468], ["Sb", 0.3794, 0.1195, 0.0481], ["As", 0.1333, 0.8879, 0.0492], ["Sb", 0.3655, 0.6182, 0.0394], ["As", 0.6389, 0.3718, 0.0468], ["Sb", 0.8725, 0.1174, 0.0466], ["As", 0.622, 0.8622, 0.0477], ["Sb", 0.8772, 0.6195, 0.0379], ["Ga", 0.9944, 0.2574, 0.0006], ["Ga", 0.2759, 0.9888, 0.992], ["Ga", 0.9816, 0.8041, 0.0082], ["Ga", 0.265, 0.4454, 0.9957], ["Ga", 0.5047, 0.2603, 0.0044], ["Ga", 0.7307, 0.9907, 0.0041], ["Ga", 0.4854, 0.7724, 0.9973], ["Ga", 0.7797, 0.442, 0.9928], ["O", 0.3431, 0.7848, 0.7083], ["La", 0.6545, 0.4961, 0.6568], ["Tm", 0.6908, 0.8919, 0.7913], ["O", 0.4598, 0.3768, 0.8837], ["Tm", 0.4716, 0.6865, 0.5177], ["Tm", 0.0541, 0.7682, 0.9131], ["Tm", 0.6243, 0.3453, 0.903], ["O", 0.3506, 0.301, 0.6062], ["O", 0.1896, 0.8781, 0.8715], ["O", 0.7721, 0.4491, 0.7604], ["O", 0.6982, 0.0028, 0.9485], ["O", 0.7772, 0.6919, 0.5189], ["Tm", 0.4176, 0.5212, 0.8462], ["O", 0.7084, 0.4719, 0.9427], ["O", 0.0376, 0.5975, 0.5757], ["O", 0.5702, 0.5267, 0.5226], ["Tm", 0.5166, 0.954, 0.5802], ["Tm", 0.7649, 0.508, 0.5299], ["Tm", 0.4255, 0.4541, 0.7278], ["O", 0.3235, 0.8707, 0.793], ["O", 0.4381, 0.9329, 0.8849], ["Tm", 0.8112, 0.914, 0.903], ["Tm", 0.5591, 0.054, 0.9073], ["Tm", 0.9242, 0.6353, 0.6262], ["O", 0.8483, 0.9926, 0.7889], ["O", 0.2435, 0.0734, 0.5829], ["Tm", 0.6478, 0.2344, 0.565], ["Tm", 0.981, 0.1871, 0.7419], ["Tm", 0.1267, 0.0489, 0.9221], ["Tm", 0.235, 0.7389, 0.829], ["O", 0.8871, 0.3415, 0.9697], ["O", 0.7881, 0.3202, 0.8669], ["O", 0.6043, 0.186, 0.8664], ["O", 0.0809, 0.2516, 0.6885], ["O", 0.1964, 0.2763, 0.5231], ["O", 0.8814, 0.7879, 0.5919], ["Tm", 0.3072, 0.0069, 0.8431], ["O", 0.4931, 0.7278, 0.9422], ["O", 0.8109, 0.6252, 0.6824], ["O", 0.6028, 0.5685, 0.8647], ["O", 0.4157, 0.8904, 0.6308], ["O", 0.2449, 0.4337, 0.8478], ["Tm", 0.1853, 0.4838, 0.7818], ["Tm", 0.9533, 0.6874, 0.8107], ["O", 0.8932, 0.8746, 0.4966], ["O", 0.8343, 0.3739, 0.6766], ["O", 0.7976, 0.8984, 0.6898], ["O", 0.3923, 0.8917, 0.9809], ["O", 0.4381, 0.5138, 0.6526], ["Tm", 0.9077, 0.504, 0.7146], ["O", 0.2146, 0.4083, 0.9416], ["O", 0.5717, 0.8073, 0.5447], ["O", 0.691, 0.9362, 0.6027], ["Tm", 0.4851, 0.2493, 0.6521], ["Tm", 0.928, 0.2372, 0.6433], ["La", 0.8722, 0.99, 0.5709], ["O", 0.0686, 0.8231, 0.7857], ["Tm", 0.1016, 0.159, 0.5629], ["Tm", 0.4452, 0.9582, 0.6923], ["O", 0.321, 0.3446, 0.7735], ["O", 0.3042, 0.7505, 0.5153], ["O", 0.5352, 0.2176, 0.9473], ["Tm", 0.3482, 0.2795, 0.9254], ["O", 0.5635, 0.6194, 0.7315], ["Tm", 0.1242, 0.5103, 0.8951], ["Tm", 0.6589, 0.567, 0.7958], ["Tm", 0.43, 0.4501, 0.58], ["O", 0.592, 0.7469, 0.8093], ["Tm", 0.0886, 0.4346, 0.5487], ["O", 0.3934, 0.3589, 0.9869], ["O", 0.3267, 0.6119, 0.7878], ["O", 0.3464, 0.3028, 0.6915], ["O", 0.5604, 0.0929, 0.6797], ["La", 0.2088, 0.3993, 0.6497], ["O", 0.8598, 0.247, 0.785], ["O", 0.2374, 0.7158, 0.6341], ["O", 0.7844, 0.1581, 0.6074], ["O", 0.1066, 0.8242, 0.5672], ["O", 0.0414, 0.5701, 0.6724], ["O", 0.5147, 0.1342, 0.5951], ["O", 0.3426, 0.1823, 0.8655], ["Tm", 0.2414, 0.2111, 0.7324], ["O", 0.0303, 0.3484, 0.8653], ["O", 0.2386, 0.4889, 0.5804], ["O", 0.1059, 0.6176, 0.8364], ["O", 0.8249, 0.5686, 0.8336], ["O", 0.2907, 0.1114, 0.7863], ["O", 0.4946, 0.3043, 0.5312], ["O", 0.0092, 0.0694, 0.6136], ["Tm", 0.326, 0.802, 0.9226], ["O", 0.2769, 0.1074, 0.9483], ["Tm", 0.205, 0.9305, 0.7448], ["O", 0.6566, 0.1233, 0.5018], ["O", 0.043, 0.3167, 0.5954], ["O", 0.8966, 0.0822, 0.8771], ["Tm", 0.7861, 0.5927, 0.8995], ["O", 0.7735, 0.5652, 0.594], ["O", 0.2003, 0.6667, 0.9191], ["O", 0.3837, 0.6976, 0.865], ["O", 0.9352, 0.8589, 0.9567], ["O", 0.6362, 0.175, 0.7787], ["O", 0.0054, 0.0644, 0.5205], ["O", 0.1055, 0.6408, 0.49], ["La", 0.474, 0.2495, 0.8106], ["Tm", 0.6934, 0.752, 0.7037], ["Tm", 0.9786, 0.7336, 0.5342], ["Tm", 0.5602, 0.7495, 0.8787], ["O", 0.0011, 0.5267, 0.7722], ["Tm", 0.1881, 0.2574, 0.8333], ["O", 0.6791, 0.966, 0.8558], ["O", 0.2446, 0.5165, 0.7148], ["O", 0.0911, 0.846, 0.6972], ["O", 0.7288, 0.757, 0.9037], ["O", 0.8148, 0.7648, 0.7649], ["Tm", 0.7237, 0.0444, 0.6603], ["O", 0.9419, 0.4789, 0.5092], ["O", 0.8393, 0.1513, 0.6987], ["O", 0.2846, 0.0381, 0.699], ["Tm", 0.9246, 0.2529, 0.9056], ["O", 0.4449, 0.0235, 0.5239], ["O", 0.4125, 0.6397, 0.5782], ["O", 0.3517, 0.4383, 0.4899], ["O", 0.1294, 0.0919, 0.8556], ["Tm", 0.9338, 0.893, 0.7341], ["Tm", 0.7024, 0.7497, 0.5852], ["O", 0.5754, 0.3526, 0.7027], ["O", 0.519, 0.4484, 0.7939], ["Tm", 0.2209, 0.6715, 0.5692], ["Tm", 0.7561, 0.1433, 0.8295], ["Tm", 0.3721, 0.179, 0.5543], ["O", 0.9659, 0.6071, 0.9122], ["O", 0.0581, 0.0347, 0.7573], ["Tm", 0.176, 0.68, 0.6942], ["O", 0.9429, 0.8324, 0.8621], ["O", 0.0338, 0.1745, 0.9531], ["O", 0.7512, 0.3288, 0.5206], ["Tm", 0.7234, 0.282, 0.7337], ["O", 0.5708, 0.8742, 0.7357], ["O", 0.5879, 0.3627, 0.609], ["O", 0.1022, 0.2962, 0.7755], ["La", 0.1794, 0.9291, 0.6252], ["Tm", 0.8989, 0.4047, 0.8154], ["Tm", 0.4482, 0.7439, 0.7636], ["O", 0.6094, 0.7114, 0.6437], ["Tm", 0.4239, 0.6982, 0.6435], ["Tm", 0.0047, 0.9775, 0.8265], ["O", 0.1748, 0.8981, 0.9539]]}, "structure_after_r2scan": {"lattice_angstrom": [[11.814, 0.0, 0.0], [0.0, 11.814, 0.0], [0.0, 0.0, 31.468]], "sites_fractional": [["Ga", 0.9858, 0.9782, 0.4702], ["Ga", 0.2649, 0.3118, 0.4707], ["Ga", 0.0127, 0.527, 0.4594], ["Ga", 0.2296, 0.7231, 0.4646], ["Ga", 0.5346, 0.0331, 0.4757], ["Ga", 0.7355, 0.2314, 0.4707], ["Ga", 0.5067, 0.4035, 0.4864], ["Ga", 0.7739, 0.7791, 0.4708], ["As", 0.1266, 0.3879, 0.4198], ["Sb", 0.3743, 0.1382, 0.429], ["As", 0.1274, 0.8757, 0.425], ["Sb", 0.3905, 0.6144, 0.4235], ["As", 0.6228, 0.3588, 0.4234], ["Sb", 0.8811, 0.1259, 0.4233], ["As", 0.6258, 0.8835, 0.4284], ["Sb", 0.8669, 0.6382, 0.416], ["Ga", 0.0124, 0.2518, 0.3755], ["Ga", 0.2452, 0.0054, 0.3785], ["Ga", 0.0157, 0.7567, 0.374], ["Ga", 0.2489, 0.5082, 0.3745], ["Ga", 0.504, 0.2448, 0.375], ["Ga", 0.7418, 0.0025, 0.377], ["Ga", 0.5074, 0.7516, 0.3773], ["Ga", 0.7339, 0.4964, 0.376], ["As", 0.125, 0.125, 0.3285], ["Sb", 0.375, 0.375, 0.3285], ["As", 0.125, 0.625, 0.3285], ["Sb", 0.375, 0.875, 0.3285], ["As", 0.625, 0.125, 0.3285], ["Sb", 0.875, 0.375, 0.3285], ["As", 0.625, 0.625, 0.3285], ["Sb", 0.875, 0.875, 0.3285], ["Ga", 0.0087, 0.0, 0.2816], ["Ga", 0.2413, 0.25, 0.2816], ["Ga", 0.0087, 0.5, 0.2816], ["Ga", 0.2413, 0.75, 0.2816], ["Ga", 0.5087, 0.0, 0.2816], ["Ga", 0.7413, 0.25, 0.2816], ["Ga", 0.5087, 0.5, 0.2816], ["Ga", 0.7413, 0.75, 0.2816], ["As", 0.125, 0.375, 0.2346], ["Sb", 0.375, 0.125, 0.2346], ["As", 0.125, 0.875, 0.2346], ["Sb", 0.375, 0.625, 0.2346], ["As", 0.625, 0.375, 0.2346], ["Sb", 0.875, 0.125, 0.2346], ["As", 0.625, 0.875, 0.2346], ["Sb", 0.875, 0.625, 0.2346], ["Ga", 0.0087, 0.25, 0.1877], ["Ga", 0.2413, 0.0, 0.1877], ["Ga", 0.0087, 0.75, 0.1877], ["Ga", 0.2413, 0.5, 0.1877], ["Ga", 0.5087, 0.25, 0.1877], ["Ga", 0.7413, 0.0, 0.1877], ["Ga", 0.5087, 0.75, 0.1877], ["Ga", 0.7413, 0.5, 0.1877], ["As", 0.125, 0.125, 0.1408], ["Sb", 0.375, 0.375, 0.1408], ["As", 0.125, 0.625, 0.1408], ["Sb", 0.375, 0.875, 0.1408], ["As", 0.625, 0.125, 0.1408], ["Sb", 0.875, 0.375, 0.1408], ["As", 0.625, 0.625, 0.1408], ["Sb", 0.875, 0.875, 0.1408], ["Ga", 0.0113, 0.9964, 0.0968], ["Ga", 0.24, 0.2465, 0.0942], ["Ga", 0.0101, 0.5035, 0.0908], ["Ga", 0.2396, 0.7452, 0.092], ["Ga", 0.5136, 0.9961, 0.0957], ["Ga", 0.7414, 0.2464, 0.0952], ["Ga", 0.5058, 0.509, 0.0893], ["Ga", 0.7555, 0.7325, 0.0924], ["As", 0.1256, 0.3659, 0.046], ["Sb", 0.3827, 0.1228, 0.0503], ["As", 0.1434, 0.8985, 0.0517], ["Sb", 0.3671, 0.6298, 0.0365], ["As", 0.643, 0.3761, 0.047], ["Sb", 0.8734, 0.1165, 0.0483], ["As", 0.6285, 0.8606, 0.0507], ["Sb", 0.8847, 0.6215, 0.0337], ["Ga", 0.9997, 0.2459, 0.001], ["Ga", 0.3292, 0.0033, 0.9852], ["Ga", 0.0051, 0.81, 0.0066], ["Ga", 0.2683, 0.445, 0.9949], ["Ga", 0.5062, 0.265, 0.0064], ["Ga", 0.7318, 0.9908, 0.0065], ["Ga", 0.5006, 0.7957, 0.9948], ["Ga", 0.7893, 0.434, 0.9919], ["O", 0.342, 0.7724, 0.7088], ["La", 0.6583, 0.4808, 0.6553], ["Tm", 0.689, 0.878, 0.7909], ["O", 0.4641, 0.3605, 0.8825], ["Tm", 0.4719, 0.6771, 0.517], ["Tm", 0.0393, 0.7265, 0.9077], ["Tm", 0.6247, 0.3212, 0.9058], ["O", 0.3521, 0.2887, 0.6045], ["O", 0.1876, 0.8537, 0.8787], ["O", 0.7742, 0.433, 0.7611], ["O", 0.7106, 0.9966, 0.9501], ["O", 0.7775, 0.6823, 0.5182], ["Tm", 0.4181, 0.5085, 0.8471], ["O", 0.7053, 0.4524, 0.9439], ["O", 0.0399, 0.5859, 0.5746], ["O", 0.5714, 0.5173, 0.5215], ["Tm", 0.5158, 0.9419, 0.5794], ["Tm", 0.7649, 0.498, 0.5287], ["Tm", 0.4289, 0.4367, 0.7265], ["O", 0.3227, 0.8558, 0.7954], ["O", 0.4402, 0.9147, 0.8836], ["Tm", 0.8092, 0.9001, 0.9029], ["Tm", 0.5505, 0.0335, 0.9157], ["Tm", 0.9265, 0.6204, 0.6255], ["O", 0.8451, 0.9784, 0.7893], ["O", 0.2471, 0.0601, 0.5823], ["Tm", 0.6516, 0.2213, 0.5635], ["Tm", 0.9776, 0.1731, 0.7428], ["Tm", 0.1251, 0.0094, 0.9299], ["Tm", 0.2298, 0.7245, 0.8289], ["O", 0.8916, 0.3274, 0.9692], ["O", 0.7888, 0.2993, 0.8685], ["O", 0.6024, 0.1628, 0.8703], ["O", 0.0806, 0.2379, 0.6892], ["O", 0.1987, 0.2643, 0.522], ["O", 0.882, 0.7734, 0.5915], ["Tm", 0.3029, 0.9908, 0.8478], ["O", 0.4901, 0.7262, 0.9438], ["O", 0.8134, 0.6103, 0.6827], ["O", 0.5989, 0.5608, 0.8643], ["O", 0.4166, 0.8758, 0.6307], ["O", 0.2394, 0.4191, 0.8476], ["Tm", 0.1897, 0.4594, 0.7797], ["Tm", 0.9473, 0.6738, 0.8095], ["O", 0.892, 0.8668, 0.4962], ["O", 0.8367, 0.3614, 0.6769], ["O", 0.7949, 0.8851, 0.6899], ["O", 0.4721, 0.9448, 0.9746], ["O", 0.4392, 0.4982, 0.6515], ["Tm", 0.9107, 0.4895, 0.7156], ["O", 0.2135, 0.3911, 0.9428], ["O", 0.5742, 0.7978, 0.5432], ["O", 0.6912, 0.9229, 0.6021], ["Tm", 0.4855, 0.2361, 0.6505], ["Tm", 0.93, 0.2246, 0.6432], ["La", 0.8768, 0.9745, 0.5717], ["O", 0.0718, 0.8068, 0.7868], ["Tm", 0.1039, 0.1471, 0.5629], ["Tm", 0.4439, 0.9442, 0.6921], ["O", 0.3219, 0.3246, 0.7721], ["O", 0.3046, 0.7423, 0.515], ["O", 0.5325, 0.2076, 0.9506], ["Tm", 0.3485, 0.2699, 0.9251], ["O", 0.5624, 0.6055, 0.7313], ["Tm", 0.1173, 0.4838, 0.8967], ["Tm", 0.6576, 0.5541, 0.7958], ["Tm", 0.4303, 0.4386, 0.5784], ["O", 0.5887, 0.7333, 0.8089], ["Tm", 0.0906, 0.4219, 0.547], ["O", 0.397, 0.3603, 0.9855], ["O", 0.3208, 0.5979, 0.7893], ["O", 0.3459, 0.2867, 0.6903], ["O", 0.5591, 0.079, 0.6788], ["La", 0.2106, 0.3868, 0.6488], ["O", 0.8555, 0.2314, 0.7864], ["O", 0.2372, 0.703, 0.6345], ["O", 0.7872, 0.144, 0.6067], ["O", 0.1048, 0.8141, 0.5675], ["O", 0.0439, 0.5546, 0.6728], ["O", 0.5171, 0.1225, 0.5932], ["O", 0.3393, 0.1722, 0.8631], ["Tm", 0.2395, 0.1939, 0.7315], ["O", 0.029, 0.3275, 0.8667], ["O", 0.2393, 0.4771, 0.5795], ["O", 0.0902, 0.6225, 0.8479], ["O", 0.8214, 0.5533, 0.8334], ["O", 0.2676, 0.0855, 0.7874], ["O", 0.4966, 0.2943, 0.5297], ["O", 0.0126, 0.0576, 0.6141], ["Tm", 0.3158, 0.7661, 0.9257], ["O", 0.2837, 0.1013, 0.9418], ["Tm", 0.2051, 0.9208, 0.7479], ["O", 0.6563, 0.1151, 0.4996], ["O", 0.0447, 0.3061, 0.5952], ["O", 0.8913, 0.0626, 0.8763], ["Tm", 0.7701, 0.5755, 0.8994], ["O", 0.776, 0.5518, 0.5932], ["O", 0.1869, 0.6408, 0.9286], ["O", 0.3775, 0.6803, 0.8677], ["O", 0.9794, 0.8651, 0.9517], ["O", 0.6325, 0.1603, 0.78], ["O", 0.0041, 0.0558, 0.5204], ["O", 0.108, 0.6348, 0.4887], ["La", 0.4742, 0.238, 0.8132], ["Tm", 0.6928, 0.7363, 0.7034], ["Tm", 0.979, 0.7214, 0.5326], ["Tm", 0.5559, 0.7514, 0.8783], ["O", 0.0072, 0.5155, 0.7746], ["Tm", 0.1807, 0.2338, 0.8348], ["O", 0.6769, 0.9391, 0.857], ["O", 0.2489, 0.5021, 0.7143], ["O", 0.0896, 0.8337, 0.6975], ["O", 0.7236, 0.7439, 0.9083], ["O", 0.8131, 0.7498, 0.764], ["Tm", 0.7226, 0.0308, 0.6597], ["O", 0.9428, 0.4744, 0.5081], ["O", 0.8373, 0.1387, 0.6985], ["O", 0.2834, 0.0244, 0.6994], ["Tm", 0.9269, 0.2287, 0.9073], ["O", 0.4456, 0.012, 0.5222], ["O", 0.4127, 0.6292, 0.5777], ["O", 0.3525, 0.4309, 0.4901], ["O", 0.1256, 0.0697, 0.8627], ["Tm", 0.9324, 0.8807, 0.7336], ["Tm", 0.7026, 0.7379, 0.5847], ["O", 0.5767, 0.3374, 0.7015], ["O", 0.5174, 0.4354, 0.7937], ["Tm", 0.2202, 0.6608, 0.569], ["Tm", 0.7514, 0.1261, 0.8316], ["Tm", 0.3736, 0.1672, 0.5522], ["O", 0.9506, 0.573, 0.9147], ["O", 0.0513, 0.019, 0.7577], ["Tm", 0.177, 0.6685, 0.695], ["O", 0.9314, 0.8141, 0.8596], ["O", 0.0381, 0.1528, 0.9555], ["O", 0.754, 0.3186, 0.5191], ["Tm", 0.7215, 0.2663, 0.7346], ["O", 0.5679, 0.8588, 0.7353], ["O", 0.5903, 0.3491, 0.6073], ["O", 0.099, 0.2828, 0.7764], ["La", 0.1812, 0.9175, 0.626], ["Tm", 0.8966, 0.3873, 0.8174], ["Tm", 0.4457, 0.7295, 0.7636], ["O", 0.6106, 0.6954, 0.6431], ["Tm", 0.4245, 0.6829, 0.6433], ["Tm", 0.9999, 0.9628, 0.8279], ["O", 0.2331, 0.8917, 0.9651]]}, "definitions": "The barrier for holes is the channel's valence edge less the insulator's, and that for electrons is the insulator's conduction edge less the channel's. By our own rule, the glass's valence edge passes over one filled level for every 20 anions, which in oxides usually puts it 0.2 to 0.7 eV under the highest, and with nitrogen can put it further. Its conduction edge passes over up to as many empty levels that are spread over fewer than ten atoms.", "run_times": ["r²SCAN and HSE06 on the channel's crystal in our DFT code (8 atoms): 91 s on 16 vCPUs (AMD EPYC).", "melt, quench and vibrations of the glass with PET-MAD, 6 runs (100 atoms): 745 to 1,384 s each on 4 vCPUs (AMD EPYC, Intel Xeon).", "r²SCAN relaxation of the glass in our DFT code, 6 runs (100 atoms): 175 to 673 s each on 16 vCPUs (AMD EPYC, Intel Xeon).", "levels of the glass in our DFT code, once with HSE06 and twice with dielectric-dependent PBE0, 6 runs (100 atoms): 272 to 358 s each on 16 vCPUs (AMD EPYC, Intel Xeon).", "melt and quench of the insulator on the channel with PET-MAD, 10 runs (235 atoms): 714 to 1,458 s each on 16 vCPUs (AMD EPYC, Intel Xeon).", "r²SCAN relaxation of the stack in our DFT code, 10 runs (235 atoms): 340 to 862 s each on 16 vCPUs (AMD EPYC, Intel Xeon)."]}